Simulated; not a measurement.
{"material": "amorphous Sc₀.₇Sr₀.₃O₁.₃₅ on GaN", "family": "amorphous insulators on GaN and silicon carbide", "design": {"channel": "GaN", "host": "Sc", "guest": "Sr", "share": 0.3, "nitrogen": 0}, "what": "one periodic stack of amorphous Sc₀.₇Sr₀.₃O₁.₃₅ and GaN(0001), with two interfaces", "formula": "Ga120Sc32Sr14H18N120O71", "method": "Quenched from the melt with the learned potential PET-MAD, and partly relaxed in r²SCAN with the channel's inner planes held. The barriers use this stack's line-up, HSE06 edges for the channel, and dielectric-dependent PBE0 edges for the vibrating glass. The channel is two mirrored halves, whose backs are capped with hydrogen and face each other across a gap.", "check_against_measurements": {"summary": "Barriers for holes were compared with 18 photoemission values from three groups, mostly of simple oxides on GaN. A change of insulator within one group's values was 0.63 eV off, against 1.03 eV for predicting no change, but among the metal oxides alone it was hardly better than predicting no change. Barriers for electrons failed the same check (1.6 eV off, no better than no change), and oxynitrides, the interface's own dipole and the other properties are unchecked.", "properties": {"barrier for holes": {"bar": "missed, with an error in a change of 0.63 eV, where 0.5 was allowed and predicting no change gives 1.03", "least_change_taken_as_resolved": "0.65 eV"}}, "failed": {"barrier for electrons": "an error in a change of 1.63 eV, against a bar of 0.50 and 1.60 for predicting no change"}}, "known_limit": "Against 12 measured cases on GaN and SiC, ten of this method's conduction edges were within about 0.8 eV, as often high as low. MgO's was about 3 eV too low, and that of an oxide of Al and Ti 1.5 eV too high. So a change in the barrier for electrons between insulators was no better than predicting none.", "caveats": ["By our own rule, a cell is partly crystallised if its cations' strongest Bragg peak is over half a perfect crystal's. Glassy ones have 0.15 to 0.4 of it, and some lie between.", "The hybrid's gaps of these glasses can miss those of real films by about 2 eV either way. Silica's is 9.9 eV against a measured 8.9 (Afanas'ev and Stesmans, 2000), and MgO's barriers on GaN are 2.3 eV for holes and 0.1 for electrons, against a measured 1.2 and 2.8 (Supardan and colleagues, 2019)."], "quench_ps": 13.8, "partly_crystallised": false, "strongest_bragg_peak_of_the_cations": 0.275, "barriers_ev": {"electrons": 1.837, "holes": 0.535}, "r2scan_gap_at_one_k_point_ev": 1.96, "largest_force_left_ev_angstrom": 0.157, "structure_from_learned_potential": {"lattice_angstrom": [[9.567, 5.524, 0.0], [-9.567, 5.524, 0.0], [0.0, 0.0, 47.778]], "sites_fractional": [["Ga", 0.0051, 0.5015, 0.5881], ["Ga", 0.1686, 0.8352, 0.5787], ["Ga", 0.9917, 0.9944, 0.59], ["Ga", 0.1733, 0.3375, 0.5899], ["Ga", 0.3356, 0.6726, 0.5886], ["Ga", 0.3357, 0.165, 0.5911], ["Ga", 0.5015, 0.5042, 0.5912], ["Ga", 0.67, 0.8369, 0.5795], ["Ga", 0.514, 0.0054, 0.5864], ["Ga", 0.6686, 0.3351, 0.5877], ["Ga", 0.8384, 0.6667, 0.5855], ["Ga", 0.8422, 0.1747, 0.5887], ["N", 0.1688, 0.6679, 0.5732], ["N", 0.3405, 0.0015, 0.5744], ["N", 0.1661, 0.1635, 0.5766], ["N", 0.3379, 0.5055, 0.5751], ["N", 0.5017, 0.8341, 0.5726], ["N", 0.4998, 0.3359, 0.576], ["N", 0.6689, 0.6677, 0.5741], ["N", 0.835, 0.006, 0.5732], ["N", 0.6753, 0.1739, 0.5732], ["N", 0.8367, 0.4983, 0.5733], ["N", 0.0022, 0.8364, 0.5727], ["N", 0.0085, 0.3377, 0.574], ["Ga", 0.1665, 0.6641, 0.532], ["Ga", 0.3364, 0.0032, 0.5324], ["Ga", 0.1669, 0.1667, 0.5348], ["Ga", 0.3338, 0.4999, 0.5341], ["Ga", 0.4982, 0.833, 0.5318], ["Ga", 0.4999, 0.3339, 0.5343], ["Ga", 0.6656, 0.6641, 0.5324], ["Ga", 0.8357, 0.0033, 0.5322], ["Ga", 0.6691, 0.1687, 0.5329], ["Ga", 0.8338, 0.4984, 0.5329], ["Ga", 0.9984, 0.8342, 0.5317], ["Ga", 0.0017, 0.3339, 0.5335], ["N", 0.0, 0.5, 0.5195], ["N", 0.1667, 0.8333, 0.5195], ["N", 0.0, 0.0, 0.5195], ["N", 0.1667, 0.3333, 0.5195], ["N", 0.3333, 0.6667, 0.5195], ["N", 0.3333, 0.1667, 0.5195], ["N", 0.5, 0.5, 0.5195], ["N", 0.6667, 0.8333, 0.5195], ["N", 0.5, 0.0, 0.5195], ["N", 0.6667, 0.3333, 0.5195], ["N", 0.8333, 0.6667, 0.5195], ["N", 0.8333, 0.1667, 0.5195], ["Ga", 0.0, 0.5, 0.4785], ["Ga", 0.1667, 0.8333, 0.4785], ["Ga", 0.0, 0.0, 0.4785], ["Ga", 0.1667, 0.3333, 0.4785], ["Ga", 0.3333, 0.6667, 0.4785], ["Ga", 0.3333, 0.1667, 0.4785], ["Ga", 0.5, 0.5, 0.4785], ["Ga", 0.6667, 0.8333, 0.4785], ["Ga", 0.5, 0.0, 0.4785], ["Ga", 0.6667, 0.3333, 0.4785], ["Ga", 0.8333, 0.6667, 0.4785], ["Ga", 0.8333, 0.1667, 0.4785], ["N", 0.1667, 0.6667, 0.4651], ["N", 0.3333, 1.0, 0.4651], ["N", 0.1667, 0.1667, 0.4651], ["N", 0.3333, 0.5, 0.4651], ["N", 0.5, 0.8333, 0.4651], ["N", 0.5, 0.3333, 0.4651], ["N", 0.6667, 0.6667, 0.4651], ["N", 0.8333, 1.0, 0.4651], ["N", 0.6667, 0.1667, 0.4651], ["N", 0.8333, 0.5, 0.4651], ["N", 0.0, 0.8333, 0.4651], ["N", 1.0, 0.3333, 0.4651], ["Ga", 0.1667, 0.6667, 0.4242], ["Ga", 0.3333, 1.0, 0.4242], ["Ga", 0.1667, 0.1667, 0.4242], ["Ga", 0.3333, 0.5, 0.4242], ["Ga", 0.5, 0.8333, 0.4242], ["Ga", 0.5, 0.3333, 0.4242], ["Ga", 0.6667, 0.6667, 0.4242], ["Ga", 0.8333, 1.0, 0.4242], ["Ga", 0.6667, 0.1667, 0.4242], ["Ga", 0.8333, 0.5, 0.4242], ["Ga", 0.0, 0.8333, 0.4242], ["Ga", 1.0, 0.3333, 0.4242], ["N", 0.0, 0.5, 0.4108], ["N", 0.1667, 0.8333, 0.4108], ["N", 0.0, 0.0, 0.4108], ["N", 0.1667, 0.3333, 0.4108], ["N", 0.3333, 0.6667, 0.4108], ["N", 0.3333, 0.1667, 0.4108], ["N", 0.5, 0.5, 0.4108], ["N", 0.6667, 0.8333, 0.4108], ["N", 0.5, 0.0, 0.4108], ["N", 0.6667, 0.3333, 0.4108], ["N", 0.8333, 0.6667, 0.4108], ["N", 0.8333, 0.1667, 0.4108], ["Ga", 0.0, 0.5, 0.3698], ["Ga", 0.1667, 0.8333, 0.3698], ["Ga", 0.0, 0.0, 0.3698], ["Ga", 0.1667, 0.3333, 0.3698], ["Ga", 0.3333, 0.6667, 0.3698], ["Ga", 0.3333, 0.1667, 0.3698], ["Ga", 0.5, 0.5, 0.3698], ["Ga", 0.6667, 0.8333, 0.3698], ["Ga", 0.5, 0.0, 0.3698], ["Ga", 0.6667, 0.3333, 0.3698], ["Ga", 0.8333, 0.6667, 0.3698], ["Ga", 0.8333, 0.1667, 0.3698], ["N", 0.1667, 0.6667, 0.3564], ["N", 0.3333, 1.0, 0.3564], ["N", 0.1667, 0.1667, 0.3564], ["N", 0.3333, 0.5, 0.3564], ["N", 0.5, 0.8333, 0.3564], ["N", 0.5, 0.3333, 0.3564], ["N", 0.6667, 0.6667, 0.3564], ["N", 0.8333, 1.0, 0.3564], ["N", 0.6667, 0.1667, 0.3564], ["N", 0.8333, 0.5, 0.3564], ["N", 0.0, 0.8333, 0.3564], ["N", 1.0, 0.3333, 0.3564], ["H", 0.3333, 1.0, 0.3351], ["H", 0.1667, 0.1667, 0.3351], ["H", 0.3333, 0.5, 0.3351], ["H", 0.5, 0.8333, 0.3351], ["H", 0.6667, 0.6667, 0.3351], ["H", 0.6667, 0.1667, 0.3351], ["H", 0.8333, 0.5, 0.3351], ["H", 0.0, 0.8333, 0.3351], ["H", 1.0, 0.3333, 0.3351], ["Ga", 0.0003, 0.5012, 0.9988], ["Ga", 0.1705, 0.8323, 0.9985], ["Ga", 0.9976, 0.9951, 0.0022], ["Ga", 0.1648, 0.3282, 0.0008], ["Ga", 0.3302, 0.664, 0.0006], ["Ga", 0.3366, 0.1681, 0.9992], ["Ga", 0.4954, 0.4959, 0.9994], ["Ga", 0.669, 0.8281, 0.9963], ["Ga", 0.5024, 0.9982, 0.0088], ["Ga", 0.6664, 0.3276, 0.9964], ["Ga", 0.8322, 0.6624, 0.0068], ["Ga", 0.8346, 0.1608, 1.0], ["N", 0.1658, 0.6662, 0.0139], ["N", 0.3348, 0.0002, 0.0139], ["N", 0.1675, 0.1624, 0.0141], ["N", 0.3305, 0.4979, 0.014], ["N", 0.5027, 0.8292, 0.0125], ["N", 0.5036, 0.3325, 0.0127], ["N", 0.6646, 0.6633, 0.0131], ["N", 0.8291, 0.9923, 0.0141], ["N", 0.6698, 0.1662, 0.0138], ["N", 0.8299, 0.4936, 0.013], ["N", 0.0024, 0.8287, 0.0136], ["N", 0.9984, 0.3325, 0.0128], ["Ga", 0.1662, 0.6664, 0.0542], ["Ga", 0.3313, 0.0004, 0.0551], ["Ga", 0.1674, 0.1669, 0.0546], ["Ga", 0.3328, 0.4993, 0.0544], ["Ga", 0.5007, 0.8304, 0.0548], ["Ga", 0.5009, 0.3333, 0.0535], ["Ga", 0.6647, 0.6664, 0.0546], ["Ga", 0.8321, 0.9988, 0.0543], ["Ga", 0.6696, 0.1695, 0.055], ["Ga", 0.8329, 0.4971, 0.0545], ["Ga", 0.0018, 0.834, 0.0551], ["Ga", 0.0003, 0.3337, 0.0539], ["N", 0.0, 0.5, 0.0678], ["N", 0.1667, 0.8333, 0.0678], ["N", 0.0, 0.0, 0.0678], ["N", 0.1667, 0.3333, 0.0678], ["N", 0.3333, 0.6667, 0.0678], ["N", 0.3333, 0.1667, 0.0678], ["N", 0.5, 0.5, 0.0678], ["N", 0.6667, 0.8333, 0.0678], ["N", 0.5, 0.0, 0.0678], ["N", 0.6667, 0.3333, 0.0678], ["N", 0.8333, 0.6667, 0.0678], ["N", 0.8333, 0.1667, 0.0678], ["Ga", 0.0, 0.5, 0.1087], ["Ga", 0.1667, 0.8333, 0.1087], ["Ga", 0.0, 0.0, 0.1087], ["Ga", 0.1667, 0.3333, 0.1087], ["Ga", 0.3333, 0.6667, 0.1087], ["Ga", 0.3333, 0.1667, 0.1087], ["Ga", 0.5, 0.5, 0.1087], ["Ga", 0.6667, 0.8333, 0.1087], ["Ga", 0.5, 0.0, 0.1087], ["Ga", 0.6667, 0.3333, 0.1087], ["Ga", 0.8333, 0.6667, 0.1087], ["Ga", 0.8333, 0.1667, 0.1087], ["N", 0.1667, 0.6667, 0.1221], ["N", 0.3333, 1.0, 0.1221], ["N", 0.1667, 0.1667, 0.1221], ["N", 0.3333, 0.5, 0.1221], ["N", 0.5, 0.8333, 0.1221], ["N", 0.5, 0.3333, 0.1221], ["N", 0.6667, 0.6667, 0.1221], ["N", 0.8333, 1.0, 0.1221], ["N", 0.6667, 0.1667, 0.1221], ["N", 0.8333, 0.5, 0.1221], ["N", 0.0, 0.8333, 0.1221], ["N", 1.0, 0.3333, 0.1221], ["Ga", 0.1667, 0.6667, 0.1631], ["Ga", 0.3333, 1.0, 0.1631], ["Ga", 0.1667, 0.1667, 0.1631], ["Ga", 0.3333, 0.5, 0.1631], ["Ga", 0.5, 0.8333, 0.1631], ["Ga", 0.5, 0.3333, 0.1631], ["Ga", 0.6667, 0.6667, 0.1631], ["Ga", 0.8333, 1.0, 0.1631], ["Ga", 0.6667, 0.1667, 0.1631], ["Ga", 0.8333, 0.5, 0.1631], ["Ga", 0.0, 0.8333, 0.1631], ["Ga", 1.0, 0.3333, 0.1631], ["N", 0.0, 0.5, 0.1765], ["N", 0.1667, 0.8333, 0.1765], ["N", 0.0, 0.0, 0.1765], ["N", 0.1667, 0.3333, 0.1765], ["N", 0.3333, 0.6667, 0.1765], ["N", 0.3333, 0.1667, 0.1765], ["N", 0.5, 0.5, 0.1765], ["N", 0.6667, 0.8333, 0.1765], ["N", 0.5, 0.0, 0.1765], ["N", 0.6667, 0.3333, 0.1765], ["N", 0.8333, 0.6667, 0.1765], ["N", 0.8333, 0.1667, 0.1765], ["Ga", 0.0, 0.5, 0.2174], ["Ga", 0.1667, 0.8333, 0.2174], ["Ga", 0.0, 0.0, 0.2174], ["Ga", 0.1667, 0.3333, 0.2174], ["Ga", 0.3333, 0.6667, 0.2174], ["Ga", 0.3333, 0.1667, 0.2174], ["Ga", 0.5, 0.5, 0.2174], ["Ga", 0.6667, 0.8333, 0.2174], ["Ga", 0.5, 0.0, 0.2174], ["Ga", 0.6667, 0.3333, 0.2174], ["Ga", 0.8333, 0.6667, 0.2174], ["Ga", 0.8333, 0.1667, 0.2174], ["N", 0.1667, 0.6667, 0.2308], ["N", 0.3333, 1.0, 0.2308], ["N", 0.1667, 0.1667, 0.2308], ["N", 0.3333, 0.5, 0.2308], ["N", 0.5, 0.8333, 0.2308], ["N", 0.5, 0.3333, 0.2308], ["N", 0.6667, 0.6667, 0.2308], ["N", 0.8333, 1.0, 0.2308], ["N", 0.6667, 0.1667, 0.2308], ["N", 0.8333, 0.5, 0.2308], ["N", 0.0, 0.8333, 0.2308], ["N", 1.0, 0.3333, 0.2308], ["H", 0.3333, 1.0, 0.2522], ["H", 0.1667, 0.1667, 0.2522], ["H", 0.3333, 0.5, 0.2522], ["H", 0.5, 0.8333, 0.2522], ["H", 0.6667, 0.6667, 0.2522], ["H", 0.6667, 0.1667, 0.2522], ["H", 0.8333, 0.5, 0.2522], ["H", 0.0, 0.8333, 0.2522], ["H", 1.0, 0.3333, 0.2522], ["Sr", 0.5067, 0.4087, 0.7491], ["O", 0.1749, 0.9241, 0.6842], ["O", 0.8846, 0.5608, 0.7888], ["Sc", 0.8676, 0.1139, 0.8174], ["O", 0.5385, 0.3499, 0.7983], ["Sc", 0.3059, 0.635, 0.8849], ["Sr", 0.5331, 0.7448, 0.7235], ["O", 0.9923, 0.9871, 0.9641], ["Sc", 0.3026, 0.4946, 0.9425], ["O", 0.5543, 0.0975, 0.6777], ["O", 0.3197, 0.6627, 0.962], ["O", 0.2771, 0.7865, 0.9047], ["Sc", 0.8237, 0.3332, 0.8509], ["O", 0.422, 0.5611, 0.9089], ["Sc", 0.85, 0.5065, 0.6437], ["O", 0.9986, 0.526, 0.9611], ["Sc", 0.0856, 0.9557, 0.8089], ["O", 0.6619, 0.9654, 0.9164], ["Sc", 0.2902, 0.9079, 0.7651], ["Sr", 0.1463, 0.6984, 0.7088], ["Sc", 0.7911, 0.4363, 0.7055], ["O", 0.7387, 0.2116, 0.8148], ["O", 0.8095, 0.9954, 0.8549], ["O", 0.8688, 0.2013, 0.6268], ["O", 0.0194, 0.5141, 0.6267], ["O", 0.6804, 0.8158, 0.9584], ["O", 0.0262, 0.9043, 0.8517], ["Sc", 0.7271, 0.5058, 0.819], ["O", 0.09, 0.136, 0.7326], ["O", 0.1675, 0.3114, 0.9621], ["O", 0.7206, 0.2197, 0.8858], ["O", 0.0859, 0.399, 0.7387], ["O", 0.341, 0.7114, 0.6258], ["Sc", 0.5156, 0.1902, 0.8718], ["Sc", 0.6884, 0.7532, 0.7888], ["Sc", 0.3371, 0.2788, 0.8142], ["O", 0.9129, 0.8423, 0.7883], ["O", 0.2249, 0.622, 0.8448], ["O", 0.9866, 0.2984, 0.8442], ["Sc", 0.166, 0.6722, 0.9396], ["O", 0.0346, 0.2284, 0.6801], ["Sr", 0.4937, 0.3302, 0.6619], ["O", 0.3602, 0.1401, 0.8396], ["O", 0.1573, 0.5081, 0.9156], ["O", 0.8401, 0.6496, 0.6225], ["Sc", 0.2031, 0.3547, 0.7062], ["Sc", 0.1016, 0.1927, 0.7718], ["O", 0.6377, 0.9959, 0.7333], ["Sc", 0.0589, 0.6281, 0.8151], ["Sr", 0.5299, 0.3687, 0.9323], ["Sc", 0.0395, 0.3636, 0.652], ["O", 0.397, 0.1496, 0.9043], ["O", 0.8512, 0.3516, 0.6743], ["Sc", 0.1731, 0.4283, 0.826], ["Sc", 0.5332, 0.1692, 0.8142], ["O", 0.6409, 0.3469, 0.8471], ["O", 0.7088, 0.6642, 0.7527], ["Sc", 0.6865, 0.0807, 0.7709], ["Sr", 0.4246, 0.0058, 0.9377], ["O", 0.2111, 0.509, 0.6783], ["Sc", 0.6952, 0.1741, 0.6461], ["Sr", 0.8837, 0.154, 0.7176], ["O", 0.3363, 0.1632, 0.9608], ["Sr", 0.8868, 0.3226, 0.9306], ["Sr", 0.7441, 0.7457, 0.6521], ["Sc", 0.8186, 0.8147, 0.8584], ["O", 0.1067, 0.509, 0.7922], ["O", 0.2943, 0.2416, 0.6938], ["Sr", 0.0883, 0.1555, 0.8678], ["O", 0.4756, 0.6646, 0.7839], ["O", 0.5053, 0.0213, 0.8525], ["O", 0.3002, 0.7404, 0.7497], ["O", 0.9091, 0.1869, 0.7754], ["Sr", 0.4535, 0.8134, 0.8188], ["O", 0.531, 0.7135, 0.6748], ["Sc", 0.8355, 0.9945, 0.9394], ["O", 0.0163, 0.1196, 0.9158], ["O", 0.5095, 0.5301, 0.6295], ["Sr", 0.2387, 0.8955, 0.8631], ["O", 0.4876, 0.0184, 0.7866], ["O", 0.3764, 0.0559, 0.7346], ["O", 0.8315, 0.1394, 0.9625], ["O", 0.5584, 0.0175, 0.623], ["O", 0.906, 0.5388, 0.8435], ["O", 0.7007, 0.94, 0.7976], ["O", 0.6783, 0.333, 0.6273], ["O", 0.7633, 0.7686, 0.8977], ["Sr", 0.35, 0.9296, 0.6496], ["O", 0.1067, 0.8528, 0.7445], ["Sc", 0.3765, 0.5889, 0.6504], ["Sc", 0.2806, 0.5492, 0.7634], ["O", 0.2533, 0.3751, 0.7887], ["O", 0.5126, 0.7848, 0.8751], ["O", 0.1896, 0.3549, 0.6282], ["O", 0.7925, 0.5709, 0.678], ["O", 0.59, 0.329, 0.7111], ["Sc", 0.6511, 0.9977, 0.876], ["Sc", 0.5954, 0.7502, 0.9137], ["Sc", 0.1506, 0.1367, 0.9449], ["O", 0.2049, 0.8459, 0.9613], ["O", 0.2375, 0.1124, 0.7846], ["O", 0.7545, 0.2665, 0.7433], ["O", 0.3645, 0.4978, 0.7316], ["O", 0.2843, 0.3645, 0.8459], ["O", 0.4713, 0.4962, 0.9621], ["Sc", 0.941, 0.4103, 0.7618], ["O", 0.3364, 0.1356, 0.6286], ["O", 0.9342, 0.9465, 0.6256], ["Sr", 0.1284, 0.1089, 0.6525], ["O", 0.0534, 0.124, 0.815], ["Sc", 0.5626, 0.1333, 0.7178], ["Sc", 0.2061, 0.0469, 0.7163], ["Sc", 0.9107, 0.7073, 0.7581], ["O", 0.7055, 0.6701, 0.8274], ["O", 0.6685, 0.3059, 0.9588], ["O", 0.1884, 0.8332, 0.8079], ["O", 0.9345, 0.5569, 0.7342]]}, "structure_after_r2scan": {"lattice_angstrom": [[9.567, 5.524, 0.0], [-9.567, 5.524, 0.0], [0.0, 0.0, 47.778]], "sites_fractional": [["Ga", 0.0012, 0.5018, 0.5877], ["Ga", 0.1663, 0.8351, 0.5791], ["Ga", 0.9905, 0.996, 0.5898], ["Ga", 0.1682, 0.3369, 0.5893], ["Ga", 0.3337, 0.6735, 0.589], ["Ga", 0.3307, 0.1658, 0.5905], ["Ga", 0.4975, 0.5054, 0.5914], ["Ga", 0.6686, 0.8379, 0.5804], ["Ga", 0.5097, 0.0061, 0.5873], ["Ga", 0.6654, 0.3364, 0.5883], ["Ga", 0.8329, 0.6664, 0.5865], ["Ga", 0.8377, 0.1756, 0.5892], ["N", 0.1667, 0.6679, 0.5732], ["N", 0.3372, 0.0023, 0.5743], ["N", 0.1628, 0.1642, 0.5758], ["N", 0.3341, 0.5059, 0.5751], ["N", 0.5006, 0.8361, 0.5731], ["N", 0.4969, 0.3369, 0.5761], ["N", 0.6652, 0.668, 0.574], ["N", 0.833, 0.0074, 0.5734], ["N", 0.6714, 0.1745, 0.5735], ["N", 0.8334, 0.4997, 0.5735], ["N", 0.9986, 0.835, 0.5733], ["N", 0.0038, 0.3377, 0.5739], ["Ga", 0.1664, 0.6642, 0.5323], ["Ga", 0.3363, 0.0032, 0.5327], ["Ga", 0.1663, 0.1669, 0.5346], ["Ga", 0.3334, 0.5002, 0.5343], ["Ga", 0.4983, 0.8334, 0.5324], ["Ga", 0.4996, 0.3342, 0.5345], ["Ga", 0.6653, 0.6644, 0.5327], ["Ga", 0.8352, 0.0034, 0.5326], ["Ga", 0.6687, 0.1689, 0.5333], ["Ga", 0.8332, 0.4986, 0.5332], ["Ga", 0.9978, 0.8339, 0.5322], ["Ga", 0.0009, 0.3336, 0.5336], ["N", 0.0, 0.5, 0.5195], ["N", 0.1667, 0.8333, 0.5195], ["N", 0.0, 0.0, 0.5195], ["N", 0.1667, 0.3333, 0.5195], ["N", 0.3333, 0.6667, 0.5195], ["N", 0.3333, 0.1667, 0.5195], ["N", 0.5, 0.5, 0.5195], ["N", 0.6667, 0.8333, 0.5195], ["N", 0.5, 0.0, 0.5195], ["N", 0.6667, 0.3333, 0.5195], ["N", 0.8333, 0.6667, 0.5195], ["N", 0.8333, 0.1667, 0.5195], ["Ga", 0.0, 0.5, 0.4785], ["Ga", 0.1667, 0.8333, 0.4785], ["Ga", 0.0, 0.0, 0.4785], ["Ga", 0.1667, 0.3333, 0.4785], ["Ga", 0.3333, 0.6667, 0.4785], ["Ga", 0.3333, 0.1667, 0.4785], ["Ga", 0.5, 0.5, 0.4785], ["Ga", 0.6667, 0.8333, 0.4785], ["Ga", 0.5, 0.0, 0.4785], ["Ga", 0.6667, 0.3333, 0.4785], ["Ga", 0.8333, 0.6667, 0.4785], ["Ga", 0.8333, 0.1667, 0.4785], ["N", 0.1667, 0.6667, 0.4651], ["N", 0.3333, 1.0, 0.4651], ["N", 0.1667, 0.1667, 0.4651], ["N", 0.3333, 0.5, 0.4651], ["N", 0.5, 0.8333, 0.4651], ["N", 0.5, 0.3333, 0.4651], ["N", 0.6667, 0.6667, 0.4651], ["N", 0.8333, 1.0, 0.4651], ["N", 0.6667, 0.1667, 0.4651], ["N", 0.8333, 0.5, 0.4651], ["N", 0.0, 0.8333, 0.4651], ["N", 1.0, 0.3333, 0.4651], ["Ga", 0.1667, 0.6667, 0.4242], ["Ga", 0.3333, 1.0, 0.4242], ["Ga", 0.1667, 0.1667, 0.4242], ["Ga", 0.3333, 0.5, 0.4242], ["Ga", 0.5, 0.8333, 0.4242], ["Ga", 0.5, 0.3333, 0.4242], ["Ga", 0.6667, 0.6667, 0.4242], ["Ga", 0.8333, 1.0, 0.4242], ["Ga", 0.6667, 0.1667, 0.4242], ["Ga", 0.8333, 0.5, 0.4242], ["Ga", 0.0, 0.8333, 0.4242], ["Ga", 1.0, 0.3333, 0.4242], ["N", 0.0, 0.5, 0.4108], ["N", 0.1667, 0.8333, 0.4108], ["N", 0.0, 0.0, 0.4108], ["N", 0.1667, 0.3333, 0.4108], ["N", 0.3333, 0.6667, 0.4108], ["N", 0.3333, 0.1667, 0.4108], ["N", 0.5, 0.5, 0.4108], ["N", 0.6667, 0.8333, 0.4108], ["N", 0.5, 0.0, 0.4108], ["N", 0.6667, 0.3333, 0.4108], ["N", 0.8333, 0.6667, 0.4108], ["N", 0.8333, 0.1667, 0.4108], ["Ga", 0.0, 0.5, 0.3698], ["Ga", 0.1667, 0.8333, 0.3698], ["Ga", 0.0, 0.0, 0.3698], ["Ga", 0.1667, 0.3333, 0.3698], ["Ga", 0.3333, 0.6667, 0.3698], ["Ga", 0.3333, 0.1667, 0.3698], ["Ga", 0.5, 0.5, 0.3698], ["Ga", 0.6667, 0.8333, 0.3698], ["Ga", 0.5, 0.0, 0.3698], ["Ga", 0.6667, 0.3333, 0.3698], ["Ga", 0.8333, 0.6667, 0.3698], ["Ga", 0.8333, 0.1667, 0.3698], ["N", 0.1667, 0.6667, 0.3564], ["N", 0.3333, 1.0, 0.3564], ["N", 0.1667, 0.1667, 0.3564], ["N", 0.3333, 0.5, 0.3564], ["N", 0.5, 0.8333, 0.3564], ["N", 0.5, 0.3333, 0.3564], ["N", 0.6667, 0.6667, 0.3564], ["N", 0.8333, 1.0, 0.3564], ["N", 0.6667, 0.1667, 0.3564], ["N", 0.8333, 0.5, 0.3564], ["N", 0.0, 0.8333, 0.3564], ["N", 1.0, 0.3333, 0.3564], ["H", 0.3333, 1.0, 0.3351], ["H", 0.1667, 0.1667, 0.3351], ["H", 0.3333, 0.5, 0.3351], ["H", 0.5, 0.8333, 0.3351], ["H", 0.6667, 0.6667, 0.3351], ["H", 0.6667, 0.1667, 0.3351], ["H", 0.8333, 0.5, 0.3351], ["H", 0.0, 0.8333, 0.3351], ["H", 1.0, 0.3333, 0.3351], ["Ga", 0.9994, 0.5007, 0.9985], ["Ga", 0.1699, 0.8324, 0.9986], ["Ga", 0.9991, 0.9966, 0.9997], ["Ga", 0.1658, 0.3268, 0.9989], ["Ga", 0.3293, 0.6636, 0.9998], ["Ga", 0.3363, 0.1682, 0.9993], ["Ga", 0.4953, 0.4979, 0.9985], ["Ga", 0.6691, 0.831, 0.996], ["Ga", 0.5026, 0.9988, 0.0084], ["Ga", 0.6662, 0.3292, 0.9974], ["Ga", 0.8328, 0.6635, 0.0064], ["Ga", 0.836, 0.1611, 0.9987], ["N", 0.1655, 0.6659, 0.0137], ["N", 0.3348, 0.0001, 0.014], ["N", 0.1667, 0.1622, 0.0136], ["N", 0.3297, 0.4976, 0.0134], ["N", 0.5016, 0.8292, 0.0125], ["N", 0.5029, 0.3345, 0.0128], ["N", 0.6652, 0.665, 0.0127], ["N", 0.8316, 0.9935, 0.0133], ["N", 0.6709, 0.1663, 0.0135], ["N", 0.8308, 0.4952, 0.0134], ["N", 0.0023, 0.8306, 0.0132], ["N", 0.0005, 0.3327, 0.0121], ["Ga", 0.1662, 0.6663, 0.0539], ["Ga", 0.3314, 0.0004, 0.055], ["Ga", 0.1667, 0.1668, 0.054], ["Ga", 0.3321, 0.4988, 0.0538], ["Ga", 0.5004, 0.8302, 0.0545], ["Ga", 0.5007, 0.3339, 0.0534], ["Ga", 0.6646, 0.6664, 0.0542], ["Ga", 0.8329, 0.999, 0.0536], ["Ga", 0.67, 0.1694, 0.0547], ["Ga", 0.8331, 0.4977, 0.0545], ["Ga", 0.0019, 0.8348, 0.0546], ["Ga", 0.001, 0.3336, 0.0532], ["N", 0.0, 0.5, 0.0678], ["N", 0.1667, 0.8333, 0.0678], ["N", 0.0, 0.0, 0.0678], ["N", 0.1667, 0.3333, 0.0678], ["N", 0.3333, 0.6667, 0.0678], ["N", 0.3333, 0.1667, 0.0678], ["N", 0.5, 0.5, 0.0678], ["N", 0.6667, 0.8333, 0.0678], ["N", 0.5, 0.0, 0.0678], ["N", 0.6667, 0.3333, 0.0678], ["N", 0.8333, 0.6667, 0.0678], ["N", 0.8333, 0.1667, 0.0678], ["Ga", 0.0, 0.5, 0.1087], ["Ga", 0.1667, 0.8333, 0.1087], ["Ga", 0.0, 0.0, 0.1087], ["Ga", 0.1667, 0.3333, 0.1087], ["Ga", 0.3333, 0.6667, 0.1087], ["Ga", 0.3333, 0.1667, 0.1087], ["Ga", 0.5, 0.5, 0.1087], ["Ga", 0.6667, 0.8333, 0.1087], ["Ga", 0.5, 0.0, 0.1087], ["Ga", 0.6667, 0.3333, 0.1087], ["Ga", 0.8333, 0.6667, 0.1087], ["Ga", 0.8333, 0.1667, 0.1087], ["N", 0.1667, 0.6667, 0.1221], ["N", 0.3333, 1.0, 0.1221], ["N", 0.1667, 0.1667, 0.1221], ["N", 0.3333, 0.5, 0.1221], ["N", 0.5, 0.8333, 0.1221], ["N", 0.5, 0.3333, 0.1221], ["N", 0.6667, 0.6667, 0.1221], ["N", 0.8333, 1.0, 0.1221], ["N", 0.6667, 0.1667, 0.1221], ["N", 0.8333, 0.5, 0.1221], ["N", 0.0, 0.8333, 0.1221], ["N", 1.0, 0.3333, 0.1221], ["Ga", 0.1667, 0.6667, 0.1631], ["Ga", 0.3333, 1.0, 0.1631], ["Ga", 0.1667, 0.1667, 0.1631], ["Ga", 0.3333, 0.5, 0.1631], ["Ga", 0.5, 0.8333, 0.1631], ["Ga", 0.5, 0.3333, 0.1631], ["Ga", 0.6667, 0.6667, 0.1631], ["Ga", 0.8333, 1.0, 0.1631], ["Ga", 0.6667, 0.1667, 0.1631], ["Ga", 0.8333, 0.5, 0.1631], ["Ga", 0.0, 0.8333, 0.1631], ["Ga", 1.0, 0.3333, 0.1631], ["N", 0.0, 0.5, 0.1765], ["N", 0.1667, 0.8333, 0.1765], ["N", 0.0, 0.0, 0.1765], ["N", 0.1667, 0.3333, 0.1765], ["N", 0.3333, 0.6667, 0.1765], ["N", 0.3333, 0.1667, 0.1765], ["N", 0.5, 0.5, 0.1765], ["N", 0.6667, 0.8333, 0.1765], ["N", 0.5, 0.0, 0.1765], ["N", 0.6667, 0.3333, 0.1765], ["N", 0.8333, 0.6667, 0.1765], ["N", 0.8333, 0.1667, 0.1765], ["Ga", 0.0, 0.5, 0.2174], ["Ga", 0.1667, 0.8333, 0.2174], ["Ga", 0.0, 0.0, 0.2174], ["Ga", 0.1667, 0.3333, 0.2174], ["Ga", 0.3333, 0.6667, 0.2174], ["Ga", 0.3333, 0.1667, 0.2174], ["Ga", 0.5, 0.5, 0.2174], ["Ga", 0.6667, 0.8333, 0.2174], ["Ga", 0.5, 0.0, 0.2174], ["Ga", 0.6667, 0.3333, 0.2174], ["Ga", 0.8333, 0.6667, 0.2174], ["Ga", 0.8333, 0.1667, 0.2174], ["N", 0.1667, 0.6667, 0.2308], ["N", 0.3333, 1.0, 0.2308], ["N", 0.1667, 0.1667, 0.2308], ["N", 0.3333, 0.5, 0.2308], ["N", 0.5, 0.8333, 0.2308], ["N", 0.5, 0.3333, 0.2308], ["N", 0.6667, 0.6667, 0.2308], ["N", 0.8333, 1.0, 0.2308], ["N", 0.6667, 0.1667, 0.2308], ["N", 0.8333, 0.5, 0.2308], ["N", 0.0, 0.8333, 0.2308], ["N", 1.0, 0.3333, 0.2308], ["H", 0.3333, 1.0, 0.2522], ["H", 0.1667, 0.1667, 0.2522], ["H", 0.3333, 0.5, 0.2522], ["H", 0.5, 0.8333, 0.2522], ["H", 0.6667, 0.6667, 0.2522], ["H", 0.6667, 0.1667, 0.2522], ["H", 0.8333, 0.5, 0.2522], ["H", 0.0, 0.8333, 0.2522], ["H", 1.0, 0.3333, 0.2522], ["Sr", 0.4871, 0.4257, 0.7479], ["O", 0.159, 0.9555, 0.6852], ["O", 0.8505, 0.5916, 0.7917], ["Sc", 0.8391, 0.1467, 0.8194], ["O", 0.511, 0.3793, 0.7995], ["Sc", 0.2953, 0.6442, 0.8838], ["Sr", 0.5173, 0.7669, 0.725], ["O", 0.9994, 0.9889, 0.9616], ["Sc", 0.3006, 0.4968, 0.9407], ["O", 0.531, 0.114, 0.6777], ["O", 0.3153, 0.6616, 0.9613], ["O", 0.2591, 0.7902, 0.9048], ["Sc", 0.7836, 0.3554, 0.8537], ["O", 0.4225, 0.5824, 0.9081], ["Sc", 0.8485, 0.5117, 0.6451], ["O", 0.9904, 0.5228, 0.9611], ["Sc", 0.0631, 0.9899, 0.8102], ["O", 0.6334, 0.9866, 0.9188], ["Sc", 0.2655, 0.9296, 0.7656], ["Sr", 0.1045, 0.7296, 0.709], ["Sc", 0.7848, 0.4529, 0.7072], ["O", 0.7035, 0.2378, 0.8169], ["O", 0.7814, 0.0294, 0.8568], ["O", 0.8541, 0.203, 0.6271], ["O", 0.0094, 0.5151, 0.6261], ["O", 0.6758, 0.8255, 0.9581], ["O", 0.9961, 0.9309, 0.852], ["Sc", 0.6953, 0.533, 0.8218], ["O", 0.0751, 0.1714, 0.7341], ["O", 0.1793, 0.309, 0.9605], ["O", 0.6738, 0.2391, 0.8888], ["O", 0.06, 0.4236, 0.7392], ["O", 0.3397, 0.7162, 0.6258], ["Sc", 0.4648, 0.205, 0.873], ["Sc", 0.6658, 0.7851, 0.7899], ["Sc", 0.3125, 0.3178, 0.8155], ["O", 0.8912, 0.8797, 0.7884], ["O", 0.1987, 0.6528, 0.8457], ["O", 0.9521, 0.3294, 0.8459], ["Sc", 0.1568, 0.6685, 0.9394], ["O", 0.0148, 0.2342, 0.6809], ["Sr", 0.4727, 0.329, 0.661], ["O", 0.3213, 0.1666, 0.8404], ["O", 0.1545, 0.5121, 0.9148], ["O", 0.8196, 0.6445, 0.6235], ["Sc", 0.1862, 0.3716, 0.7078], ["Sc", 0.0759, 0.2255, 0.7737], ["O", 0.6134, 0.0216, 0.7342], ["Sc", 0.0241, 0.6551, 0.8165], ["Sr", 0.5295, 0.3688, 0.9336], ["Sc", 0.0337, 0.3677, 0.6516], ["O", 0.3334, 0.1483, 0.9054], ["O", 0.8316, 0.3529, 0.6753], ["Sc", 0.1388, 0.4587, 0.8272], ["Sc", 0.4992, 0.1952, 0.8156], ["O", 0.5996, 0.3657, 0.8493], ["O", 0.6867, 0.6964, 0.7532], ["Sc", 0.6576, 0.1065, 0.7721], ["Sr", 0.4079, 0.0035, 0.9357], ["O", 0.2063, 0.5119, 0.6763], ["Sc", 0.6833, 0.1814, 0.6474], ["Sr", 0.8651, 0.1818, 0.7188], ["O", 0.3425, 0.164, 0.9614], ["Sr", 0.8599, 0.3164, 0.931], ["Sr", 0.7637, 0.763, 0.6565], ["Sc", 0.7928, 0.8513, 0.8602], ["O", 0.0786, 0.5427, 0.7929], ["O", 0.2836, 0.2661, 0.6953], ["Sr", 0.0729, 0.1875, 0.8681], ["O", 0.4532, 0.7001, 0.7835], ["O", 0.4634, 0.0395, 0.8552], ["O", 0.2725, 0.7664, 0.7487], ["O", 0.8812, 0.2206, 0.7771], ["Sr", 0.4295, 0.8407, 0.8204], ["O", 0.5394, 0.7248, 0.6763], ["Sc", 0.8419, 0.9947, 0.937], ["O", 0.0157, 0.1256, 0.915], ["O", 0.4964, 0.5296, 0.6295], ["Sr", 0.1972, 0.9002, 0.8659], ["O", 0.4586, 0.0436, 0.7881], ["O", 0.3602, 0.0911, 0.7364], ["O", 0.8403, 0.1429, 0.9615], ["O", 0.5429, 0.0253, 0.6242], ["O", 0.8706, 0.5612, 0.8458], ["O", 0.6763, 0.9711, 0.7989], ["O", 0.6713, 0.3391, 0.6277], ["O", 0.7637, 0.829, 0.9017], ["Sr", 0.3349, 0.9413, 0.6506], ["O", 0.0833, 0.8842, 0.7445], ["Sc", 0.383, 0.6038, 0.652], ["Sc", 0.2578, 0.5792, 0.7639], ["O", 0.2227, 0.4091, 0.7909], ["O", 0.4983, 0.8068, 0.8752], ["O", 0.1712, 0.3448, 0.6274], ["O", 0.8528, 0.6135, 0.6803], ["O", 0.5823, 0.362, 0.7079], ["Sc", 0.6181, 0.0195, 0.8785], ["Sc", 0.5791, 0.777, 0.9163], ["Sc", 0.1626, 0.1356, 0.9405], ["O", 0.1991, 0.8436, 0.9613], ["O", 0.2123, 0.1523, 0.786], ["O", 0.7311, 0.2931, 0.7426], ["O", 0.3422, 0.5191, 0.7335], ["O", 0.2606, 0.4087, 0.8477], ["O", 0.4754, 0.5043, 0.9612], ["Sc", 0.9191, 0.4346, 0.7636], ["O", 0.3196, 0.1352, 0.628], ["O", 0.9325, 0.9496, 0.6254], ["Sr", 0.1164, 0.1193, 0.6535], ["O", 0.0254, 0.1573, 0.8165], ["Sc", 0.5425, 0.158, 0.7178], ["Sc", 0.1863, 0.0756, 0.7184], ["Sc", 0.8851, 0.7366, 0.7602], ["O", 0.6816, 0.7044, 0.8288], ["O", 0.6696, 0.3129, 0.9598], ["O", 0.1548, 0.8587, 0.8074], ["O", 0.9084, 0.5813, 0.7378]]}, "definitions": "The barrier for holes is the channel's valence edge less the insulator's, and that for electrons is the insulator's conduction edge less the channel's. By our own rule, the glass's valence edge passes over one filled level for every 20 anions, which in oxides usually puts it 0.2 to 0.7 eV under the highest, and with nitrogen can put it further. Its conduction edge passes over up to as many empty levels that are spread over fewer than ten atoms.", "run_times": ["r²SCAN and HSE06 on the channel's crystal (4 atoms): 11 s on 16 vCPUs (Intel Xeon).", "melt, quench and vibrations of the glass with PET-MAD, 6 runs (101 atoms): 1,914 to 1,982 s each on 4 vCPUs (AMD EPYC).", "r²SCAN relaxation of the glass in the DFT code, 6 runs (101 atoms): 205 to 1,225 s each on 16 vCPUs (Intel Xeon).", "levels of the glass in the DFT code, once with HSE06 and twice with dielectric-dependent PBE0, 6 runs (101 atoms): 352 to 1,289 s each on 16 vCPUs (Intel Xeon).", "melt and quench of the insulator on the channel with PET-MAD, 10 runs (285 atoms): 1,134 to 2,320 s each on 16 vCPUs (AMD EPYC).", "r²SCAN relaxation of the stack in the DFT code, 10 runs (375 atoms): 450 to 1,058 s each on 16 vCPUs (Intel Xeon)."]}